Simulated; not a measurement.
{"formula": "Mg2Ir2Ge3", "space_group": "C2/m", "property": "Mössbauer parameters", "of": {"nucleus": "193Ir"}, "method": {"name": "r²SCAN", "program": "dft", "known_error": "These runs use's own PAW data, which differ from the ground state's."}, "notes": ["Spin–orbit coupling is left out, which can move the gradients at and beside Ir. In our tests it moved some heavy elements' by next to nothing, and Bi's in Bi₂Se₃ by over half."], "structure": {"cell": {"a": 9.467, "b": 3.945, "c": 6.848, "beta": 113.05}, "sites": [["Mg", "4i", 0.3344, 0, 0.1878], ["Ir", "4i", 0.3708, 0, 0.7835], ["Ge", "2a", 0, 0, 0], ["Ge", "4i", 0.1254, 0, 0.4616]], "relaxed_in": "r²SCAN", "starting_structure": "a calculated one from the Alexandria database"}, "values": {"sites": {"Ir": {"isomer_shift_mm_per_s": 0.14, "quadrupole_splitting_mm_per_s": -0.87, "Vzz_1e21_V_per_m2": -5.62, "asymmetry": 0.02, "Vzz_axis": "at 57° to its shortest bond (to Ge)"}}}, "ground_state": {"method": "r²SCAN", "program": "dft", "energy_above_hull_meV_per_atom": 59, "magnetic_order": "none"}, "notes_on_the_results": {"notes": ["The parameters are for atoms at rest. Velocities are for the γ ray of 73 keV. The splitting has the sign of eQVzz, for the ground level's tabulated quadrupole moment Q of +751 mb (Stone, IAEA, INDC(NDS)-0833, 2021).", "By Löwdin's projections in the DFT code, Ir's d orbitals hold 8.31 electrons, and dxy + dx²−y² − (dxz + dyz)/2 − dz² is −0.01, with z along the axis of Vzz. These counts move charge from anions to cations, so they compare only between sites with like neighbours, and to about 0.03 electron. A positive imbalance makes Vzz more positive, but uneven p orbitals, which aren't counted, often outweigh it.", "The isomer shift is against Ir metal, from the density at the nucleus by a straight line that is fitted to the measured shifts of 7 sites. So few sites make the known error itself unsure, and five of them are complex ions, which we calculated in salts of our own choice."]}, "run_times": {"this_property": ["r²SCAN single point with electric field gradients (7 atoms, 3,600 k-points): 29 s on 16 vCPUs (Intel Xeon).", "r²SCAN single point with electric field gradients on a coarser k-mesh as a check (7 atoms, 1,680 k-points): 2.3 min on 4 vCPUs (Intel Xeon).", "r²SCAN single point (7 atoms, 810 k-points): 13 s on 16 vCPUs (AMD EPYC).", "Together these used 20 vCPU-minutes."]}}